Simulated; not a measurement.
{"formula": "La4N2Se3", "space_group": "C2/c", "property": "point defect", "of": {"defect": "interstitial La"}, "method": {"name": "HSE06 supercell at one k-point, with the atoms held where r²SCAN+rVV10 left them after a search in PBEsol, and corrected for its size", "program": "VASP 6.6.1, with our DFT code for the band gap and the permittivities, and pydefect 0.10.1 for the correction"}, "notes": ["Charges from +3 to −3 were calculated, in a supercell of 54 atoms whose images lie 10.3 Å apart. There, at one mean-value k-point, away from Γ, VASP relaxed 19 defect structures with PBEsol, and then, with r²SCAN+rVV10, the best at each charge that the defect held. A relaxation stops, often at its first step in the second functional, once it is predicted to gain under 4 meV more in the first or 8 meV in the second, and that gain is counted. One that runs out of steps may have up to 50 meV left. The size correction (after Kumagai and Oba) uses a static permittivity of 15 to 23 by axis.", "Each charge's spin was chosen at a k-point that splits degenerate levels, and in PBEsol unless another came close there, so a higher one may be the true one. Only its likeliest places were calculated, so a lower one may have been missed. Only the nearest neighbours are listed, so longer bonds may be left out.", "The remaining notes are on the crystal's structure and ground state.", "The gap in r²SCAN+rVV10 is typically 20 to 30% too narrow, by our tests."], "caution": "Some of these results are doubtful; see the notes after them.", "structure": {"cell": {"a": 13.347, "b": 10.342, "c": 6.57, "beta": 89.96}, "sites": [["La", "8f", 0.1255, 0.1816, 0.0295], ["La", "8f", 0.1647, 0.422, 0.5741], ["N", "8f", 0.2058, 0.3745, 0.9164], ["Se", "4e", 0, 0.4031, 0.25], ["Se", "8f", 0.1162, 0.1308, 0.5356]], "relaxed_in": "r²SCAN+rVV10", "starting_structure": "a calculated one from the Materials Project"}, "values": {"host_band_gap_eV": 2.39, "stable_charges": [3, 2, 0], "further_charges_may_be_stable": true, "transition_levels": [{"charges": "+3/+2", "above_valence_band_eV": 1.91, "below_conduction_band_eV": 0.48}, {"charges": "+2/0", "above_valence_band_eV": 2.31, "below_conduction_band_eV": 0.08}]}, "ground_state": {"method": "r²SCAN+rVV10", "program": "our DFT code", "energy_above_hull_meV_per_atom": 0, "magnetic_order": "none"}, "notes_on_the_results": {"notes": ["VASP then ran HSE06 on seven of the defect's structures and on the perfect cell, with the atoms held. Those are the states that were stable in r²SCAN or might become so, with any other spin that lay lowest in PBEsol but that neither of the two could hold, and the hybrid hasn't tested any other charge. The valence-band top is the perfect cell's highest level, moved by r²SCAN's step from its k-point to the true top, and the gap of 2.4 eV is HSE06's by our DFT code.", "As the Fermi level rises through the gap, the defect's charge goes from +3 to +2, then 0. (+3/+2) lies 1.91 eV above the valence-band top and 0.48 eV below the conduction-band bottom. (+2/0) lies 2.31 eV above the valence-band top and 0.08 eV below the conduction-band bottom. It takes more than one electron at once, but there the charge +1 lies 0.01 eV higher, so near that a negative U isn't shown. No negative state was found to be stable in the gap (though the crossing (0/−1) lies only 0.05 eV inside the conduction band).", "Counting from the valence-band top, the study from r²SCAN+rVV10's energies, in the same gap, has (+3/+2) at 1.88 eV; (+2/0) at 2.27 eV.", "At a charge of +3, it has 2 N at 2.50 to 3.07 Å and 5 Se at 2.92 to 3.31 Å. At a charge of +2, with one unpaired electron and 44% of the atoms' spin on one La, it has 2 N at 2.63 to 3.00 Å, 5 Se at 2.91 to 3.26 Å and 3 La at 3.05 to 3.20 Å. At a charge of 0, with three unpaired electrons and 53% of the atoms' spin on two La, it has 4 Se at 2.79 to 2.98 Å and 3 La at 3.18 to 3.36 Å.", "Where La has a partly filled d or f shell, its levels are less sure, since its structures and spins come from semilocal functionals, and a hybrid too can misplace such a shell. Much of the conduction-band bottom lies on La, whose 4f levels r²SCAN+rVV10 misplaces, so the defect's levels are less sure than usual.", "In r²SCAN another spin lay about as low at a charge of 0. The hybrid may not have been run with that spin, so such a charge may be more stable than it seems here.", "Another form of this crystal is 2 meV per atom lower, so this one may be unstable to a distortion that this supercell can't hold."], "on_the_method": {"known_error": "This sort of defect wasn't checked systematically, but donors' levels deeper than 0.1 eV were 0.3 eV from measured ones on average, and anion vacancies' 0.5 eV."}}, "run_times": {"this_property": ["Our DFT code, r²SCAN single point (18 atoms, 24 k-points): 17 s on 4 vCPUs (AMD EPYC).", "Our DFT code, r²SCAN single point (18 atoms, 90 k-points): 15 s on 16 vCPUs (AMD EPYC).", "Our DFT code, r²SCAN single point with band energies, 3 runs (18 atoms, 24 k-points): from 12 s (bands at 63 k-points) to 19 s (bands at 66 k-points) on 16 vCPUs, summing to 46 s.", "Our DFT code, r²SCAN single point with band energies (18 atoms, 24 k-points, bands at 15 k-points): 21 s on 4 vCPUs (AMD EPYC).", "Our DFT code, HSE06 single point with band energies (18 atoms, 36 k-points, bands at 5 k-points): 4.5 min on 32 vCPUs (AMD EPYC).", "Our DFT code, r²SCAN single point with band energies (18 atoms, 50 k-points, bands at 4 k-points): 31 s on 4 vCPUs (AMD EPYC).", "Our DFT code, r²SCAN DFPT Γ-point phonons, permittivity and Born charges with their ground state (18 atoms, 32 k-points, further k-points of its own for the field's response): 83 s on 16 vCPUs (AMD EPYC).", "pydefect, finite-size charge corrections, 36 runs: 2 to 5 s each on 4 vCPUs (AMD EPYC), summing to 96 s.", "Its runs, timed or not, include those on the perfect crystal, and the semilocal search for the defect's structures."]}}